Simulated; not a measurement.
{"formula": "TiNi2Pd6", "space_group": "C2/m", "property": "magnetocrystalline anisotropy and orbital moments", "method": {"name": "r²SCAN with spin–orbit coupling, in the projected form, by second variation, summed by tetrahedra", "program": "dft", "known_error": "On 20 ferromagnetic metals in our tests, given their measured structures and orders, it had the measured easy direction for 16 and the anisotropy constant within a factor of two for 10, but another order can reverse its sign. r²SCAN has no unique form for spins that can tilt. On 60 random magnets with small cells, in the DFT code but with smearing, older PAW data and coarser k-meshes, the spin–orbit part in its multicollinear form, which we trust less, differed from the projected form's by a median of 21%, and had the other sign for 6. In the projected form, second variation came within 10% of self-consistent runs for 56 of the 58 of those that had both."}, "notes": ["The anisotropy is for 0 K, and includes the dipolar energy. We haven't tested the orbital moments against measurements.", "An element's sites are numbered as they come in the structure.", "The remaining notes are on the crystal's structure and ground state.", "r²SCAN can give a metal moments that are too large, or that the real one lacks, and can choose the wrong order."], "caution": "Some of these results are doubtful; see the notes after them.", "structure": {"cell": {"a": 8.444, "b": 3.888, "c": 8.016, "beta": 106.43}, "sites": [["Ti", "2a", 0, 0, 0], ["Ni", "4i", 0.332, 0, 0.774], ["Pd", "4i", 0.0024, 0, 0.3199], ["Pd", "4i", 0.3335, 0, 0.4443], ["Pd", "4i", 0.3349, 0, 0.1057]], "relaxed_in": "r²SCAN", "starting_structure": "a calculated one from the Alexandria database"}, "values": {"anisotropy_constant_MJ_per_m3": 0.033, "anisotropy_energy_meV_per_magnetic_atom": 0.013, "easy_axis": "b", "hard_axis": "[1 0 0.21]", "direction_is_clear_of_the_k_point_error": false, "spin_magnetisation_T": 0.18, "orbital_moments_μB": {"spins along b": {"Ti": -0.002, "Ni": 0.066, "Pd1": 0.012, "Pd2": 0.013, "Pd3": 0.005}, "spins along [0.08 0 1]": {"Ti": -0.004, "Ni": 0.07, "Pd1": 0.019, "Pd2": 0.008, "Pd3": 0.004}}}, "ground_state": {"method": "r²SCAN", "program": "dft", "energy_above_hull_meV_per_atom": 83, "magnetic_order": "ferromagnetic", "kind_of_order_is_decided_in_this_method": false}, "notes_on_the_results": {"notes": ["Spin–orbit coupling is added to the collinear state by second variation. In r²SCAN the spin moments within atomic spheres are Ti −0.15, Ni 0.83, Pd1 0.13, Pd2 0.12, Pd3 0.05 μB.", "The easiest direction comes out as b. Spins along [0.08 0 1] cost 0.0129 meV per magnetic atom more, and along [1 0 0.21], the hardest, 0.2137. The barrier between the first two is K = 0.033 MJ/m³, to within about 0.032 from the k-points and how they are summed. K is too near its error, so which direction is easier isn't settled.", "In meV per magnetic atom, the energy along [0.08 0 1] less that along b is made of +0.0309 from spin–orbit coupling in second variation with smearing, −0.0180 from removing the smearing and +0.0001 from the dipolar fields between the atoms (without a sample's shape). Half the change in each element's spin–orbit energy is Ti −0.0006, Ni +0.0480, Pd −0.0113. That splits what two elements cause together equally between them, and would add up to the first part if second order were exact. The shares leave out what removing the smearing adds, so they are at best a rough guide to which element causes the anisotropy.", "Orbital moments are means over a site's atoms, projected on orthogonalised (Löwdin) atomic orbitals, in second variation, and positive where parallel to the atom's spin.", "The anisotropy field 2|K|/M would be 0.47 T and the hardness 1.16, but no field, magnetic hardness or energy product is given as a value, since K's sign isn't settled.", "The dipolar part is summed over the spin density of the run without spin–orbit coupling. It leaves out each atom's field on itself, taking an atom to be all the points that lie nearest to it. With touching spheres as the atoms, it would be +0.0000 meV per magnetic atom, in place of +0.0001.", "In its projected form, r²SCAN sees the spin density only along the direction that is being tested, so a tilt of the spins away from that direction has no exchange field.", "The finest k-mesh has 2,400 points. The directions' energies are summed on it by tetrahedra, which have no smearing but converge more slowly with the k-mesh. The density, the spin and orbital moments and the elements' shares have a Gaussian smearing of 0.1 eV. The PAW data and the cutoff, of 528 eV, are the defaults of the DFT code.", "The remaining notes are on the crystal's structure and ground state.", "The magnetic order is undecided, since the lowest states are too close to rank with confidence."]}, "run_times": {"this_property": ["r²SCAN single point (9 atoms, 300 k-points, spin-polarised): 42 s on 8 vCPUs (Intel Xeon).", "NumPy and SciPy, dipolar sum over the spin density: 7 s on 8 vCPUs (Intel Xeon).", "r²SCAN single point with force-theorem magnetic anisotropy, continued from the converged state, 2 runs (9 atoms, 300 k-points, spin-polarised): 93 s and 6.3 min (2,400-point k-mesh for the non-self-consistent bands) on 8 vCPUs (Intel Xeon).", "Together these used 70 vCPU-minutes."]}}